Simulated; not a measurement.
{"formula": "HoVO4", "space_group": "I4_1/a", "property": "Bader charges", "method": {"name": "r²SCAN, with Bader's analysis of the density", "program": "our DFT code", "known_error": "In our tests on ten compounds of lanthanides with 4f in the core, our DFT code's charge on the lanthanide was 0.03 to 0.08 e higher than VASP's, and no other element's differed by more."}, "notes": ["A Bader charge is not an oxidation state: in a salt it's usually smaller, and in an alloy it also counts how the atoms share the space.", "Our own script averages the atoms' charges, and gives any maximum of the density on a bond between two like atoms of a non-metal or metalloid to those atoms.", "The remaining notes are on the crystal's structure and ground state.", "A real form can lie above another if it is made at high pressure or temperature. DFT can also misrank two forms, as r²SCAN puts rutile above anatase, and hcp Co above bcc.", "Ho is calculated as trivalent, with its 4f electrons held in the core, so their moment and levels are left out. Its PAW file is pslibrary's, regenerated with an added f projector that was set by agreement with VASP.", "The gap in r²SCAN is usually too narrow, but the 4f levels that are left out, above all Pr's and Tb's, can really lie inside a wide gap, and make the real one narrower still."], "structure": {"origin_choice": 2, "cell": {"a": 5.004, "c": 11.116}, "sites": [["Ho", "4a", 0, 0.25, 0.125], ["V", "4b", 0, 0.25, 0.625], ["O", "16f", 0.1465, 0.0045, 0.2942]], "relaxed_in": "r²SCAN", "starting_structure": "a calculated one from the Materials Project"}, "values": {"mean_charges_e": {"Ho": 2.29, "V": 2.31, "O": -1.15}, "mean_basin_volumes_Å3": {"Ho": 12.4, "V": 6.8, "O": 12.6}}, "ground_state": {"method": "r²SCAN", "program": "our DFT code", "energy_above_hull_meV_per_atom": 22, "magnetic_order_without_4f_moments": "none"}, "notes_on_the_results": {"notes": ["The remaining notes are on the crystal's structure and ground state.", "The crystal lies 22 meV per atom above another structure of this formula, a measured one (COD 1526061) in space group I4_1/amd."]}, "run_times": {"this_property": ["Our DFT code, r²SCAN single point with Bader charges (12 atoms, 288 k-points): 18 s on 4 vCPUs (AMD EPYC)."]}}